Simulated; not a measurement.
{"formula": "MnRhTiS4", "space_group": "Cm", "property": "lattice thermal conductivity", "of": {"temperature_K": 600}, "method": {"name": "the phonons' Boltzmann equation with three-phonon, four-phonon and isotope scattering but none by electrons or spins, and wave-like tunnelling between branches, on forces from r²SCAN", "program": "The DFT code, phono3py 4.13 and FourPhonon 1.3, with our own scripts for the force constants", "known_error": "In our tests near 300 K, some in PBEsol, crystals that were too anharmonic for this method or had imaginary modes came out at 0.3 to 4 times the measured value."}, "notes": ["The crystal is taken as perfectly ordered, and any mixing of its elements on one kind of site, as in a solid solution, would usually lower the conductivity, and greatly if their masses differ widely.", "An element's sites are numbered in the order in which the structure lists them.", "The supercells' electrons are smeared by 0.2 eV, which weakens any anomaly that comes from the Fermi surface.", "Wavevectors q are in the reciprocal axes of the conventional cell.", "The remaining notes are on the crystal's structure and ground state.", "Without a U, r²SCAN can turn an insulating sulfide or selenide with moments into a metal, as r²SCAN did GaV₄S₈ in our tests, though most such metals had no gap in HSE06 either.", "r²SCAN can give a metal moments that are too large, or that the real one lacks, and can choose the wrong order."], "caution": "Some of these results are doubtful; see the notes after them.", "structure": {"cell": {"a": 12.959, "b": 3.466, "c": 5.922, "beta": 115}, "sites": [["Mn", "2a", 0, 0, 0], ["Rh", "2a", 0.2566, 0, 0.2907], ["Ti", "2a", 0.7417, 0, 0.6902], ["S", "2a", 0.1157, 0, 0.4576], ["S", "2a", 0.3565, 0, 0.0141], ["S", "2a", 0.6401, 0, 0.9884], ["S", "2a", 0.8785, 0, 0.5364]], "relaxed_in": "r²SCAN", "starting_structure": "a calculated one from the Open Quantum Materials Database"}, "values": {"conductivity_W_per_m_K": null}, "ground_state": {"method": "r²SCAN", "program": "dft", "energy_above_hull_meV_per_atom": 58, "magnetic_order": "ferrimagnetic"}, "notes_on_the_results": {"notes": ["The conductivity isn't settled, since at 600 K the calculated widths of its phonons are on average 8.2% of their frequencies, and we trust this perturbation theory only up to 8%. The fitted force constants give no imaginary phonon.", "The solution itself came to 1.19 W/(m K), as a mean over directions. That and the figures below may be far off, and count as no values. In our tests, crystals that were too anharmonic mostly came out at 0.4 to 0.9 times their measured conductivities, but CuI at 4 times. The force constants were fitted to the forces in 206 randomly displaced supercells, without the long-range forces of Born charges, which need a gap.", "By direction, the solution came to 0.93 W/(m K) along a, 1.54 along b and 1.12 along c, and its principal values are 0.91, 1.13 and 1.54. The lowest lies 7° from the normal to b and c.", "The forces are those of the ferrimagnetic state that was calculated, at 0 K. Heat that the spins carry is left out, and so is their scattering of phonons. That scattering would lower the lattice's part, above all where the spins are disordered. In r²SCAN the crystal has no gap, or one of under 0.1 eV. Heat that electrons carry, which is most of a good metal's, is left out, and so is their scattering of phonons. In our test, InAs, InSb and black phosphorus, whose calculated gaps are under 0.1 eV, came within 13% of their measured conductivities. Cu, TiC and θ-TaN came within 15% of the lattice's part in published calculations that have that scattering, but W was 4 times as high. Al was about 2 to 3.5 times as high as published even without it. TiN, HfN, TaC and NbC, which were checked for their high values, were 4 to 9 times as high as published lattice parts.", "The heat capacity is 2.34 MJ/(m³ K). In displacements as large as classical thermal motion's, the cubic forces are 29% of the harmonic ones. The strongest bonds set that figure, which says little of a loosely held atom. Over all the modes, most of which carry little heat, the phonons' widths are on average 8.2% of their frequencies. Four-phonon collisions make 8% of the scattering of those that carry the heat.", "Half of the heat is carried by phonons below 60 cm⁻¹, and nine tenths below 135, in a spectrum that reaches 404 and whose widest gap runs from 326 to 350. Half is carried by free paths of over 7.1 nm, in modes that hold 0.89% of the heat capacity. Half is carried by phonons that are faster than 2.8 km/s, and half by those that live longer than 2.3 ps. These medians follow whichever modes still carry the heat, so more scattering can raise them.", "By frequency, 29% of the heat is carried below 40 cm⁻¹, and from there, in steps of 20 cm⁻¹, the shares are 21, 20, 10, 5, 5, 2, 1 and 1%, with 5% above 200. By branch, counted from the lowest at each wavevector, the first 6 carry 23, 28, 33, 3, 3 and 3%, and the other 15 together 8%.", "These are the 8 modes with the largest shares of the heat on this mesh of 1,530 wavevectors, each with its number of equivalent wavevectors, its frequency, speed and lifetime, and their joint share: branch 3 at q = (1/5, 0, 0), ×2, 28 cm⁻¹, 4.9 km/s, 20 ps, 3.8%; branch 3 at q = (0, 0, 1/9), ×2, 38 cm⁻¹, 5.4 km/s, 8.1 ps, 2.2%; branch 3 at q = (0, 1/17, 0), ×2, 33 cm⁻¹, 5.7 km/s, 7.9 ps, 2.2%; branch 3 at q = (1/5, 0, −1/9), ×2, 38 cm⁻¹, 5.3 km/s, 6.4 ps, 1.8%; branch 3 at q = (1/5, 1/17, −1/9), ×4, 47 cm⁻¹, 5.1 km/s, 3.6 ps, 1.4%; branch 3 at q = (1/5, 1/17, 0), ×4, 41 cm⁻¹, 5.0 km/s, 3.8 ps, 1.4%; branch 2 at q = (0, 1/17, 1/9), ×4, 30 cm⁻¹, 3.3 km/s, 8.3 ps, 1.4%; branch 3 at q = (0, 1/17, 1/9), ×4, 49 cm⁻¹, 5.2 km/s, 3.2 ps, 1.3%. The modes nearest Γ also stand for the longer waves that the mesh misses, so their shares, and those of the lowest frequencies, depend on the mesh.", "It would be 7% higher without four-phonon scattering, the same with one isotope of each element, and the same by relaxation times, which treat every collision as resisting the flow. Tunnelling between modes gives 23% of it, or 0.27 W/(m K), which is left out of the shares of the heat above. Our own correction for the longest sound waves, which phono3py's mesh samples poorly, gives 9% of the conductivity. In grains of 100 nm, whose walls scatter every phonon, it is 1.08 W/(m K), or 91% as much. That includes 0.27 W/(m K) of tunnelling, which was calculated again with the walls' scattering added to the modes' widths. Of the heat in those grains, tunnelling aside, half is carried below 65 cm⁻¹ and nine tenths below 142, and the lowest three branches carry 81%. With tunnelling, the conductivity within such a grain is 0.81 W/(m K) along a, 1.44 along b and 1.00 along c. Tunnelling isn't calculated again for the mean values without four-phonon scattering and with one isotope of each element, but is held at 0.27 W/(m K).", "By the fitted force constants, the lowest optical mode at Γ is 103 cm⁻¹, moving the atoms mostly along b, with 65% of its kinetic energy on Mn and 25% on Rh; and the lowest mode of the waves that double the cell, at the zone-boundary point q = (1, 0, 0), is 50 cm⁻¹, moving the atoms mostly along b, with 49% of its kinetic energy on Rh, 36% on S (14% on S4) and 15% on Ti. A mode can be low because its atoms are heavy, so these shares needn't show which atom is held most loosely.", "At 600 K its phonons are strongly damped. Heat then also shifts their frequencies, which is left out, and can change the value by a third or more.", "A separate calculation of its harmonic spectrum, by frozen waves, found no imaginary mode at its own wavevectors."]}, "run_times": {"this_property": ["Drawing of randomly displaced supercells: 1 s on 4 vCPUs (AMD EPYC).", "r²SCAN single point, 210 runs (spin-polarised): from 15 s (21 atoms, 48 k-points) to 81 s (35 atoms, 60 k-points) on 16 vCPUs (AMD EPYC), summing to 1.9 h.", "phono3py and FourPhonon, phonon Boltzmann transport with three-phonon scattering and randomly sampled four-phonon processes, after a fit of force constants to given forces (7 atoms, 1,530 three-phonon q-points): 8.9 min on 16 vCPUs (AMD EPYC).", "Together these used 33 vCPU-hours."]}}